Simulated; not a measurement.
{"material": "amorphous Si₅₀Al₃₂Mg₁₈ oxide", "family": "silicate, aluminate and oxynitride glasses", "design": {"Al": 32, "Mg": 18, "Sr": 0, "La": 0, "Y": 0, "Sc": 0, "Ta": 0, "Ti": 0, "nitrogen": 0}, "nominal_atomic_percent": {"Si": 18.8, "Al": 12.03, "Mg": 6.77, "O": 62.41}, "method": "A learned potential (a NEP fitted to r²SCAN) cooled 16 melts of about 399 atoms from 3772 K at 7 K/ps in LAMMPS. Anions were kept from pairing in the melts, and any percentage of N in the name is of the anions. The densities and neighbours are the potential's, at 300 K, over the 16 that stayed amorphous. The mean coordination counts the anions around a cation, which lie within 2.4 Å of Al, 2.7 Å of Mg and 2.1 Å of Si. The neighbours are counted in the same way. The rest are means over small cells, which the potential quenched faster. r²SCAN in the DFT code relaxed the atoms without spin, in a cell whose volume the potential had set, and HSE06 was run on the result. A gap lies between a cell's highest filled and lowest empty levels at Γ, so tail and defect states count. The formation energy is from the elements' crystals and O₂ and N₂ molecules, with no correction. The quench is many orders of magnitude faster than any real melt's, and the glass has no hydrogen or pores, so a deposited film may be denser or lighter. This composition may crystallise or unmix when it is really melted.", "check_against_measurements": {"summary": "This method's density was compared with 56 measurements on bulk silicate, aluminate and oxynitride glasses, of which 23 were new after the potential's last refit. It was 4% low on average and 11% low at worst, in the only glass with Ta, and a change between two glasses was off by 3.7% (root mean square). Only one glass had Ti, and every one with nitrogen also had Mg, Sr, Sc, Y or La. The number density is the same quantity over the known mean mass, so it has the same errors. No deposited film was compared, and nor was any gap, formation energy or coordination number.", "properties": {"density": {"bar": "met", "least_change_taken_as_resolved": "8%"}, "number density": {"bar": "met", "least_change_taken_as_resolved": "8%"}}}, "density_g_per_cm3": {"mean": 2.518, "standard_error": 0.01}, "atoms_per_nm3": {"mean": 75.243, "standard_error": 0.313}, "mean_coordination": {"mean": 4.215, "standard_error": 0.007}, "formation_energy_ev_per_atom": {"mean": -2.973, "standard_error": 0.002}, "r2scan_gap_ev": {"mean": 4.401, "standard_error": 0.086}, "hse06_gap_ev": {"mean": 5.511, "standard_error": 0.09}, "each_glass_density_g_per_cm3": [2.444, 2.594, 2.563, 2.512, 2.501, 2.504, 2.491, 2.504, 2.537, 2.559, 2.547, 2.553, 2.438, 2.49, 2.536, 2.517], "neighbours": {"Al": {"O": {"number": 4.174, "distance_angstrom": 1.793}}, "Mg": {"O": {"number": 4.88, "distance_angstrom": 2.116}}, "Si": {"O": {"number": 4.003, "distance_angstrom": 1.63}}}, "small_cells": {"asked": 6, "relaxed": 6, "with_hse06": 6, "whose_relaxation_ended_early": 0, "with_crystalline_order": 0}, "run_times": ["a learned potential's quench at 7 K/ps in LAMMPS, 4 melts to a run, 4 runs (399 atoms): 4,432 to 5,170 s each on 4 vCPUs (AMD EPYC).", "a learned potential's quench of 6 small cells in LAMMPS (80 atoms): 225 s on 4 vCPUs (AMD EPYC).", "r²SCAN relaxation, 6 runs (80 to 83 atoms): 23 to 37 s each on 16 vCPUs (Intel Xeon).", "r²SCAN single point, 6 runs (80 to 83 atoms): 7 to 12 s each on 16 vCPUs (Intel Xeon).", "HSE06 single point, 6 runs (80 to 83 atoms): 22 to 35 s each on 16 vCPUs (Intel Xeon)."]}